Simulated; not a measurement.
{"formula": "Zn2CoBr6", "space_group": "Ibam", "property": "orbital make-up of the electronic states", "method": {"name": "r²SCAN+U+rVV10 (U = 2.3 eV on Co), with Löwdin's projections of the states", "program": "our DFT code", "known_error": "In our tests on eleven compounds of Cr to Ni, VASP's U, which acts on other orbitals than our DFT code's, gave the d states 1 to 9 points more of the valence edge, in one made the lowest empty state another band's, and moved the d states' centre up by up to 0.4 eV and the anion's p down by up to 0.6 in the five where those were compared, while another choice of orbitals often changes a share by 10 to 60% of itself."}, "notes": ["Our DFT code projects the states on free atoms' orbitals, made orthogonal by Löwdin's method, and our own script averages over energy, so counts and shares are approximate.", "A shell's centre is the mean energy of the middle 80% of its filled states, over all its element's atoms, and its marks are the means around their 10% and 90% points. Its count includes its share of the bonds, so a formally empty shell has one too.", "In our tests against measurement (in arXiv:1505.05245 and arXiv:2007.11150), r²SCAN put the d states of Zn and Cd 1.6 to 3.2 eV too high.", "Energies are from the valence-band top, and states are counted down to −12 eV, or −17 for Zn 3d and Br 4p. A shell may have gaps between its marks, so its centre is a mean and needn't be a level. Weight in a distant band can pull a mark far out, and the centre too.", "The U lowers the filled states of the shell that it acts on and raises the empty ones, so these figures depend on its size.", "The shares of the highest filled and the lowest empty state are means over any states that are degenerate with them. Those within 0.3 eV can differ, since a flatter band nearby can outweigh that state.", "The rest of the states lies in shells that aren't named, such as most elements' outer s, or in no orbital, as between the atoms. Most metals' empty p shells aren't projected on, so their neighbours' counts and shares take in part of that weight.", "These states are calculated without spin–orbit coupling, which would split Br 4p.", "The remaining notes are on the crystal's structure and ground state.", "In our tests on five chlorides and bromides, the gap in r²SCAN with a U was up to 1.5 eV too narrow.", "r²SCAN+U+rVV10 can choose the wrong magnetic order, or give one to a crystal that really has none."], "caution": "The crystal's structure or ground state is in some doubt; see the notes after the results.", "structure": {"cell": {"a": 6.414, "b": 13.457, "c": 12.584}, "sites": [["Zn", "8j", 0.1017, 0.176, 0], ["Co", "4a", 0, 0, 0.25], ["Br", "8j", 0.2299, 0.346, 0], ["Br", "16k", 0.2487, 0.3973, 0.3427]], "relaxed_in": "r²SCAN+U+rVV10 (U = 2.3 eV on Co)", "starting_structure": "a calculated one from the Alexandria database"}, "values": {"filled_shells": {"Zn 3d": {"electrons_per_atom": 10.0, "centre_eV": -5.49, "lower_mark_eV": -5.7, "upper_mark_eV": -4.8}, "Co 3d": {"electrons_per_atom": 7.3, "centre_eV": -3.08, "lower_mark_eV": -4.7, "upper_mark_eV": -0.6}, "Br 4p": {"electrons_per_atom": 5.6, "centre_eV": -1.51, "lower_mark_eV": -3.9, "upper_mark_eV": -0.3}}, "shares_within_0.3_eV_of_the_valence_band_top_percent": {"Br 4p": 87, "Co 3d": 10, "Zn 3d": 2, "the rest": 1}, "shares_within_0.3_eV_of_the_conduction_band_bottom_percent": {"Co 3d": 84, "Br 4p": 10, "the rest": 5}, "shares_of_the_highest_filled_state_percent": {"Br 4p": 90, "Co 3d": 6, "Zn 3d": 3, "the rest": 1}, "shares_of_the_lowest_empty_state_percent": {"Co 3d": 88, "Br 4p": 7, "the rest": 4}}, "ground_state": {"method": "r²SCAN+U+rVV10", "program": "our DFT code", "energy_above_hull_meV_per_atom": 38, "magnetic_order": "antiferromagnetic"}, "notes_on_the_results": {"notes": ["The remaining notes are on the crystal's structure and ground state.", "The crystal's relaxation moved far from the starting structure.", "The crystal's relaxation began in space group C2/c with 18 atoms in the primitive cell, and ended within 0.03 Å of the higher symmetry of space group Ibam.", "The electrons with a U may settle in several states, and this is the lowest that a search found in this cell."]}, "run_times": {"this_property": ["Our DFT code, r²SCAN+U+rVV10 single point with density of states (18 atoms, 45 k-points, 360-point k-mesh for the density of states, spin-polarised): 3.2 min on 16 vCPUs (Intel Xeon)."]}}